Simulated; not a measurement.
{"title": "GeH₄ leaving (*Si)GeH₃, with a neighbour's H, on Si₀.₅Ge₀.₅(100)-(2×1), with one H on each dimer atom (after 2 H₂), at site 5", "sort": "elimination of a saturated product", "process": "chemical etching, by neutral molecules or atoms in a vacuum, with no ions, light or solvent", "equation": "(*Si)GeH₃ + *Ge–H → *Si + *Ge + GeH₄(g)", "notation": "A star marks an atom that is bound to the rest of the solid, a dot a dangling bond, and (g) one molecule or atom in the gas.", "surface": "Si₀.₅Ge₀.₅(100)-(2×1), with one H on each dimer atom. The surface had already been through (*Ge)(*Si)(*SiH)GeH + H₂(g) → (*Ge)(*Si)GeH₂ + *SiH₂. Then came (*Ge)(*Si)GeH₂ + H₂(g) → (*Si)GeH₃ + *GeH. Each earlier step gave the lowest such product that a search found, whatever its barrier.", "series": [{"series": "A surface atom takes a neighbour's end group (the atom's end groups: H₃; the atom's bonds to the solid: 1; the earlier steps: 2 × H₂; the group that moves: H)", "what_changes": "the surface and its site", "here": "Si₀.₅Ge₀.₅(100)-(2×1), with one H on each dimer atom; site 5; (*Si)GeH₃"}], "method": {"slab": "The slab was cut from the bulk crystal, with 7 atomic layers and an H-capped back. The lowest 2 layers and their H are held. For this record DFT relaxed all but the 32 held atoms of the slab's 84 (Ge₂₈Si₂₈H₂₈), in a periodic cell of 11.07 by 11.07 Å at 90° (1.22 nm²) that is 25 Å high. The cell's sides and the held atoms' places were set beforehand, with our DFT code, another plane-wave PAW code.", "dft": "Plane-wave PAW DFT in VASP 6.6.1, with a cutoff of 500 eV, a 2×2 mesh of k-points shifted from Γ by 0.5 and 0.5 of a step, Gaussian smearing of 0.01 eV and a dipole correction. Each gas is one molecule in a box, at the same cutoff. The PAW datasets are VASP's Ge_GW, Ge_d, H_GW and Si, whose projectors are applied in real space on slabs. Of an element's two, the one with the d shell as valence is for its atoms in the bonds that the search named, those that leave, those bound to N, O or F before the step, and a gas's. Structures were converged on r²SCAN+rVV10's own forces, to 0.03 eV/Å unless a doubt says otherwise, by our optimiser, in which a learned potential only chooses the next point. Each energy is then a single point from a fresh start, with its total moment held at a whole number. Where a closed shell on a slab had orbitals that polarise easily, or a narrow gap, a start with opposed moments was tried too, and a triplet if that won, if the gap was narrow or, in r²SCAN+rVV10, if one atom had filled and empty levels close together. A molecule with a small gap was tried at other total moments. Other methods began from r²SCAN+rVV10's moments, and on a slab kept an open shell's total. The lowest state is given, and that search can miss a lower one. The values in HSE06-D3(BJ), rev-vdW-DF2 and RPBE are such single points on r²SCAN+rVV10's structures, and not those methods' own minima or saddles. RPBE has no dispersion term, so can put a state that dispersion binds, as it does a large adsorbed molecule, far too high. Short launches in RPBE start each run, seed its spins, and print the charges of r²SCAN+rVV10's orbitals, which they then hold still. Their energies and forces, of which VASP can warn, aren't used. HSE06's exact exchange is on VASP's coarser grid (PRECFOCK = Fast), which by an estimate puts about 1% of such cases off by 0.02 to 0.05 eV, or over 10% of a small value.", "search": "Paths were searched with the potential PET-MAD (PET-MAD-S 1.6, learned from r²SCAN without spin), with D3(BJ) added. From 3 choices of reacting atoms it relaxed 95 poses with the bonds half made, tried to climb from 3 of them to saddles, and drove the bonds from 10 other starts, and found 11 paths, repeats included. 4 of the lowest paths were then tried in DFT. The record gives the lowest, preferring those without side reactions. Each saddle has a negative curvature in DFT, and was followed down on both sides. A lower path, or another reaction altogether, may exist. Beside those counts, a second search from 24 new starts, with another learned potential, offered DFT two further paths. The lowest product was also sought by a second search, from new starts.", "clusters": "A value “on a cluster” is the slab's in HSE06-D3(BJ), plus the named method's less HSE06-D3(BJ)'s on H22Ge6Si6, which is cut from each structure around the reacting atoms, with H on its 16 cut bonds. A gas is its own cluster. Those runs are PySCF's, all-electron and scalar-relativistic (X2C), with density fitting and no counterpoise correction. The functionals are in x2c-TZVPPall with added diffuse functions, and the VV10 and rVV10 terms are evaluated on densities that were converged without them. Whatever the cluster leaves out, such as most of a molecule's binding by dispersion, stays the hybrid's. As a test of the cut, the change from r²SCAN+rVV10 to HSE06-D3(BJ) in the reaction energy differs by 0.10 eV between cluster and slab, or 7% of that value. In six steps of deposition, ωB97M-V's values on a cluster lay a mean 0.07 eV (6%) from its values on the whole slab in our DFT code, mostly binding more, and 0.19 eV (25%) for one adsorption.", "zero_point_terms": "They are harmonic, from the vibrations of 15 atoms at and around the reacting bonds, with all the others held. DFT's are from central differences of 0.03 Å, which soften the turning of an X–H, so that a free H₂'s or HF's reads up to about 200i cm⁻¹. "}, "known_errors": ["Against seven measured activation energies of eliminations from silanes, halodisilanes and germanes in the gas, r²SCAN+rVV10 with zero-point terms was off by 0.18 eV on average (8%), and missed our mark on the changes between like reactions (0.28 eV off, or about 100% of their mean size). On those molecules ωB97M-V (7%) and CCSD(T) (5%) met our marks. Taking SiF₂, SiCl₂, GeCl₂ or GeBr₂ out of a whole dimer on a perfect (100) terrace needed about twice the energy that their measured desorption temperatures imply (2.1 eV or 93% more, for an assumed prefactor of 10¹⁴ per second), which missed our mark, so a real face probably loses them by another route. These checks, and any counts of repeated searches, are from calculations in our DFT code, another code. The quickest 26 of 28 steps that were searched afresh in both codes had the same sort of outcome, though in one a search found only a part of the path. Their r²SCAN+rVV10 barriers and other energies differed by a mean 0.018 eV (under 2%), and by at most 0.05 eV but for two reaction energies (0.13 and 0.28 eV), whose searches probably found different products. The other 2 weren't compared.", "In a random 44 steps with a whole barrier, a harder search from another seed moved that by a mean 0.04 eV (3%), and lowered no highest saddle by over 0.05 eV, but in two it found only a barrier 0.3 or 0.5 eV (5 or 48%) higher. Of eight with a partial or stray path, it lowered one by 1.05 eV (75% of those barriers' mean). Of 11 with no barrier, it gave a saddle in one. ", "Energies are electronic ones, extrapolated to no smearing, with no zero-point, thermal or entropy terms and no spin–orbit coupling. They hold for this slab and coverage, and the slab's size wasn't varied for this case.", "A surface that earlier steps prepared may not be in its lowest form. ", "The earlier steps leave the group in a pit, where its neighbours' new atoms can press on it, and its leaving relieves that strain. "], "doubts": ["The alloy is one random arrangement, with each layer half Ge and every dimer Si–Ge, whereas Ge gathers at a real face."], "reacting_bonds": {"mechanism_searched": "The reacting Ge atom takes H from a nearby atom, and leaves. The two atoms that lose a bond are free to join.", "site_and_mechanism": "from a nearby atom", "bonds_to_form": ["Ge54–H84"], "bonds_to_break": ["Ge46–H84", "Ge54–Si43"], "pairs_that_the_search_drew_together": ["Ge46–Si43"]}, "outcome": "One saddle was found on the path.", "values": [{"quantity": "barrier", "definition": "The energy of the saddle less that of the surface before the step.", "eV": {"r²SCAN+rVV10": 1.73, "HSE06-D3(BJ)": 1.79, "rev-vdW-DF2": 1.56, "RPBE": 1.41, "ωB97M-V on a cluster": null}, "agreement": "The slab's 3 methods with dispersion span 0.23 eV, or 13% of r²SCAN+rVV10's value.", "zero_point_term_to_add_eV": {"r²SCAN+rVV10": -0.11}}, {"quantity": "reverse barrier", "definition": "The energy of the saddle less that of the path's end.", "eV": {"r²SCAN+rVV10": 0.54, "HSE06-D3(BJ)": 0.53, "rev-vdW-DF2": 0.75, "RPBE": 0.87, "ωB97M-V on a cluster": null}, "agreement": "The slab's 3 methods with dispersion span 0.22 eV, or 41% of r²SCAN+rVV10's value.", "zero_point_term_to_add_eV": {"r²SCAN+rVV10": -0.06}}, {"quantity": "reaction energy", "definition": "The energy of the products apart less that of the surface before the step. It's negative where the step releases energy. The surface after is the lowest of 2 relaxed forms.", "eV": {"r²SCAN+rVV10": 1.45, "HSE06-D3(BJ)": 1.65, "rev-vdW-DF2": 1.08, "RPBE": 0.35, "ωB97M-V on a cluster": 1.81}, "agreement": "The slab's 3 methods with dispersion agree on the sign, and span 0.57 eV, or 39% of r²SCAN+rVV10's value. RPBE, without dispersion, has the same sign as r²SCAN+rVV10.", "zero_point_term_to_add_eV": {"r²SCAN+rVV10": -0.07}}, {"quantity": "reaction energy before anything leaves", "definition": "The energy of the path's end less that of the surface before the step.", "eV": {"r²SCAN+rVV10": 1.19, "HSE06-D3(BJ)": 1.26, "rev-vdW-DF2": 0.82, "RPBE": 0.55, "ωB97M-V on a cluster": 1.46}, "agreement": "The slab's 3 methods with dispersion agree on the sign, and span 0.44 eV, or 37% of r²SCAN+rVV10's value. RPBE, without dispersion, has the same sign as r²SCAN+rVV10.", "zero_point_term_to_add_eV": {"r²SCAN+rVV10": -0.04}}, {"quantity": "desorption energy of what leaves", "definition": "The energy of the products apart less that of the path's end. It includes the surface's relaxation afterwards, and no barrier to it was searched for.", "eV": {"r²SCAN+rVV10": 0.26, "HSE06-D3(BJ)": 0.39, "rev-vdW-DF2": 0.26, "RPBE": -0.19, "ωB97M-V on a cluster": 0.35}, "agreement": "The slab's 3 methods with dispersion agree on the sign, and span 0.13 eV, or 50% of r²SCAN+rVV10's value. RPBE, without dispersion, has the opposite sign to r²SCAN+rVV10.", "zero_point_term_to_add_eV": {"r²SCAN+rVV10": -0.03}}], "rate_constants": {"about": "log₁₀ of rates in s⁻¹ over one saddle at one site, by harmonic transition-state theory. Each takes its method's energies, and r²SCAN+rVV10's quantum vibrations of the atoms that the zero-point terms cover, with those under 50 cm⁻¹ raised to that. The spread is that of the methods with dispersion. It isn't the whole error, since tunnelling, other paths, anharmonic motion and the other atoms' entropy are left out. None is given where a barrier is too low for the theory, or from a molecule that the method binds by under 3kT. They haven't been checked against measurements, and aren't rates of growth or etching.", "tables": [{"of": "From the surface before the step over the saddle.", "rates": [{"celsius": 25, "log10_per_second": {"r²SCAN+rVV10": -14.4, "HSE06-D3(BJ)": -15.3, "rev-vdW-DF2": -11.5, "RPBE": -9.0}, "spread_in_decades": 3.8}, {"celsius": 250, "log10_per_second": {"r²SCAN+rVV10": -2.3, "HSE06-D3(BJ)": -2.8, "rev-vdW-DF2": -0.6, "RPBE": 0.8}, "spread_in_decades": 2.2}, {"celsius": 600, "log10_per_second": {"r²SCAN+rVV10": 4.2, "HSE06-D3(BJ)": 3.9, "rev-vdW-DF2": 5.2, "RPBE": 6.0}, "spread_in_decades": 1.3}]}, {"of": "Backwards from the path's end over the saddle.", "rates": [{"celsius": 25, "log10_per_second": {"r²SCAN+rVV10": 3.6, "HSE06-D3(BJ)": 3.9, "rev-vdW-DF2": 0.2, "RPBE": null}, "spread_in_decades": 3.7}, {"celsius": 250, "log10_per_second": {"r²SCAN+rVV10": 7.1, "HSE06-D3(BJ)": 7.2, "rev-vdW-DF2": 5.1, "RPBE": null}, "spread_in_decades": 2.1}, {"celsius": 600, "log10_per_second": {"r²SCAN+rVV10": 8.9, "HSE06-D3(BJ)": 9.0, "rev-vdW-DF2": 7.7, "RPBE": null}, "spread_in_decades": 1.3}]}]}, "notes": ["A separate search over sites and conformers found no product of this equation alone that lies more than 0.05 eV below this path's.", "ωB97M-V on a cluster gave no energy for the saddle. A closed shell or a doublet on the cluster can't stand for the slab's spin."], "states": {"about": "All of these are r²SCAN+rVV10's, unless a key names another method. An atom's number is its place in the cell, and a bonded neighbour is any atom within about 1.3 times the sum of the covalent radii, which at a saddle can be a mere contact. Energies count from the surface before the step, with any arriving gas far away. An imaginary wavenumber is from DFT's curvature along a direction that the optimiser's model gave, so its size is roughly a lower limit. Stiff vibrations are the harmonic ones above 1300 cm⁻¹, of the atoms around the reacting bonds alone. An atom's moment is that within its Voronoi cell. A slab's gap and edges are those of the whole thin slab at its k-points, surface states and underside included, so they aren't the material's own. Those points omit Γ, so they can overstate even the slab's gap, and serve only to compare states. Where a molecule has no bound empty level, its LUMO is a state of its box. The dipole is the whole cell's, and is positive where its positive end is on top. Bader's charges are left out where their basins were doubtful, and on a slab with covalent bonds between like atoms, where their signs can mislead. Hirshfeld's are on another scale, and are usually several times smaller. ", "in_order": [{"state": "the surface before the step", "is": "a minimum", "energy_eV": 0.0, "lengths_Å": {"Ge54–H84": 2.39, "Ge46–H84": 1.53, "Ge54–Si43": 2.4, "Ge46–Si43": 4.13}, "stiff_vibrations_per_cm": [2058, 2096, 2113, 2124, 2157, 2164], "bonded_neighbours_Å": {"Si43": "Si51 2.34, Si34 2.37, Si35 2.40, Ge54 2.40", "Ge46": "H84 1.53, Si53 2.36, Ge38 2.41, Ge33 2.44", "Ge54": "H81 1.53, H83 1.53, H78 1.54, Si43 2.40", "H84": "Ge46 1.53"}, "hirshfeld_charges_e": {"Si43": 0.01, "Ge46": 0.04, "Ge54": 0.17, "H84": -0.07}, "gap_eV": {"r²SCAN+rVV10": 1.81, "HSE06-D3(BJ)": 2.21}, "band_edges_from_the_vacuum_eV": {"r²SCAN+rVV10": {"highest_filled": -5.11, "lowest_empty": -3.3}, "HSE06-D3(BJ)": {"highest_filled": -5.31, "lowest_empty": -3.11}}, "dipole_e_Å": -0.02}, {"state": "the path's start", "is": "a minimum", "energy_eV": 0.0, "lengths_Å": {"Ge54–H84": 2.4, "Ge46–H84": 1.53, "Ge54–Si43": 2.4, "Ge46–Si43": 4.13}}, {"state": "the saddle", "is": "a saddle", "energy_eV": 1.73, "lengths_Å": {"Ge54–H84": 1.63, "Ge46–H84": 2.03, "Ge54–Si43": 3.21, "Ge46–Si43": 4.07}, "angles_deg": {"Ge46–H84–Ge54": 160, "Si43–Ge54–H84": 62}, "imaginary_wavenumber_per_cm": 270, "stiff_vibrations_per_cm": [2083, 2113, 2149, 2159, 2160], "bonded_neighbours_Å": {"Si43": "Si51 2.32, Si35 2.34, Si34 2.36", "Ge46": "Si53 2.38, Ge38 2.44, Ge33 2.45", "Ge54": "H81 1.52, H78 1.53, H83 1.54, H84 1.63", "H84": "Ge54 1.63"}, "hirshfeld_charges_e": {"Si43": 0.01, "Ge46": 0.03, "Ge54": 0.21, "H84": -0.07}, "moments_muB": {"cell": 0.0, "Si43": -0.48, "Ge46": 0.31}, "gap_eV": {"r²SCAN+rVV10": 0.65, "HSE06-D3(BJ)": 0.91}, "dipole_e_Å": 0.02}, {"state": "the path's end", "is": "a minimum", "energy_eV": 1.19, "lengths_Å": {"Ge54–H84": 1.53, "Ge46–H84": 3.18, "Ge54–Si43": 4.17, "Ge46–Si43": 3.25}, "stiff_vibrations_per_cm": [2132, 2144, 2148, 2153, 2154, 2157], "bonded_neighbours_Å": {"Si43": "Si35 2.36, Si34 2.39, Si51 2.42", "Ge46": "Ge38 2.44, Ge33 2.47, Si53 2.49", "Ge54": "H81 1.52, H83 1.53, H78 1.53, H84 1.53", "H84": "Ge54 1.53"}, "hirshfeld_charges_e": {"Si43": 0.03, "Ge46": 0.01, "Ge54": 0.23, "H84": -0.07}, "gap_eV": {"r²SCAN+rVV10": 0.71, "HSE06-D3(BJ)": 1.03}, "dipole_e_Å": -0.02}, {"state": "the surface after the step", "is": "a minimum", "lengths_Å": {"Ge46–Si43": 3.25}, "stiff_vibrations_per_cm": [2150, 2156], "bonded_neighbours_Å": {"Si43": "Si35 2.36, Si34 2.39, Si51 2.42", "Ge46": "Ge38 2.44, Ge33 2.47, Si53 2.50"}, "hirshfeld_charges_e": {"Si43": 0.02, "Ge46": 0.0}, "gap_eV": {"r²SCAN+rVV10": 0.7, "HSE06-D3(BJ)": 1.02}, "band_edges_from_the_vacuum_eV": {"r²SCAN+rVV10": {"highest_filled": -5.17, "lowest_empty": -4.46}, "HSE06-D3(BJ)": {"highest_filled": -5.34, "lowest_empty": -4.32}}, "dipole_e_Å": -0.04}, {"state": "the leaving gas", "is": "a molecule of GeH₄", "lengths_Å": {"Ge54–H84": 1.52}, "stiff_vibrations_per_cm": [2155, 2171, 2172, 2172], "bonded_neighbours_Å": {"Ge54": "H81 1.52, H83 1.52, H84 1.52, H78 1.52", "H84": "Ge54 1.52"}, "hirshfeld_charges_e": {"Ge54": 0.25, "H84": -0.06}, "homo_lumo_gap_eV": {"r²SCAN+rVV10": 8.39, "HSE06-D3(BJ)": 8.63}}]}, "structures": {"about": "Positions in Å of the reacting groups and the atoms that hold them, with the vacuum along +z. The minima and saddles are r²SCAN+rVV10's. The slab is periodic in its plane, so two bonded atoms may be printed a cell apart.", "the path's start": "Ge33 2.73 5.50 12.61; Si34 5.61 8.34 12.61; Si35 2.72 10.95 12.51; Ge38 -0.05 8.37 12.37; Si43 4.23 9.75 13.93; Ge46 1.20 6.95 13.85; Si51 5.06 11.60 15.10; Si53 -0.57 6.05 15.14; Ge54 3.98 8.39 15.89; H78 5.37 8.54 16.53; H81 2.93 8.89 16.88; H83 3.77 6.90 15.63; H84 1.94 8.00 14.69", "the saddle": "Ge33 2.72 5.46 12.61; Si34 5.56 8.31 12.64; Si35 2.74 11.02 12.43; Ge38 0.03 8.37 12.45; Si43 4.17 9.80 13.82; Ge46 1.29 6.92 13.96; Si51 5.00 11.53 15.13; Si53 -0.56 6.04 15.16; Ge54 3.58 8.10 16.48; H78 5.09 8.04 16.26; H81 3.18 9.39 17.17; H83 3.18 6.91 17.37; H84 2.65 7.81 15.18", "the path's end": "Ge33 2.75 5.51 12.63; Si34 5.52 8.27 12.66; Si35 2.70 10.99 12.40; Ge38 0.04 8.39 12.40; Si43 3.88 9.53 13.84; Ge46 1.57 7.25 13.92; Si51 4.85 11.35 15.11; Si53 -0.35 6.20 15.12; Ge54 3.51 7.22 17.29; H78 4.64 7.93 16.55; H81 2.34 8.18 17.48; H83 4.01 6.73 18.65; H84 3.04 6.03 16.46"}, "run_times": ["search for the lowest product with the learned potential PET-MAD and D3(BJ), 3 runs (82 to 84 atoms): 153 to 235 s each on 16 vCPUs (AMD EPYC).", "relaxations with the learned potential PET-MAD and D3(BJ) (84 atoms): 179 s on 8 vCPUs (AMD EPYC).", "search for the step's paths with the learned potential PET-MAD and D3(BJ) (84 atoms): 2,424 s on 16 vCPUs (AMD EPYC).", "starts for a second search with the learned potential PET-MAD and D3(BJ) (84 atoms): 232 s on 8 vCPUs (AMD EPYC).", "searches for saddles and their ends with a learned potential, and not DFT (84 atoms): 56 s on one shared H100.", "single points on a second search's paths with the learned potential PET-MAD and D3(BJ) (84 atoms): 53 s on 4 vCPUs (Intel Xeon).", "first guesses at the step's saddles with the learned potential PET-MAD and D3(BJ) (84 atoms): 314 s on 16 vCPUs (AMD EPYC).", "relaxations with a learned potential, and not DFT (79 atoms): 7 s on one shared H100.", "checks of the proposed structures with the learned potential PET-MAD and D3(BJ) (84 atoms): 26 s on 8 vCPUs (AMD EPYC).", "single points of a molecule or a capped cluster in HSE06-D3(BJ), ωB97M-V, r²SCAN+rVV10, in a triple-zeta basis, in PySCF, 3 runs (29 to 34 atoms): 389 to 469 s each on 16 vCPUs (AMD EPYC, Intel Xeon).", "single points of a molecule or a capped cluster in HSE06-D3(BJ), ωB97M-V, r²SCAN+rVV10, in a triple-zeta basis, in PySCF (5 atoms): 14 s on 8 vCPUs (AMD EPYC)."]}